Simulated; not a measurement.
{"material": "amorphous Si₈₅B₁₅ oxide", "family": "silicate glasses and oxynitrides", "design": {"base": "Si", "second": "B", "second_percent": 15, "third": null, "third_percent": 0, "fourth": null, "fourth_percent": 0, "nitrogen": 0}, "nominal_atomic_percent": {"B": 5.13, "O": 65.81, "Si": 29.06}, "method": "One cell of this glass, which learned potentials quenched from the melt and DFT then relaxed. One cell's values scatter about the glass's. Springs kept the hot anions from pairing. So fast a quench leaves more disorder than a real glass has, and the composition may really crystallise or unmix. VASP then calculated the cells in r²SCAN+rVV10 at one k-point, without spin. A cell counts as relaxed if no force is over 0.15 eV/Å. A learned potential proposes how the ions follow a strain or a field, and directions in which it slides are pinned. That can leave one cell's modulus a fifth too high. The moduli are Voigt's averages, an upper bound. Neighbours are counted within 1.32 times the cation's usual distance to its three nearest anions, and their means are over the cations. The mean bond length averages each kind of bond's median. The formation energy is from the elements' crystals and molecules, whose runs had their own cutoff and k-meshes, with no correction. The electrons' responses are plain r²SCAN's. The spectrum is of independent electrons on a finer mesh, with the empty bands raised by HSE06's shift. Tauc's line is fitted where α is 30,000 to 200,000 per cm, and no gap is given where it ends well below the cells' lowest transitions. The index is at 633 nm, from ε∞ in a finite field, with that spectrum's dispersion.", "check_against_measurements": {"summary": "Against measurements on dense films and bulk glasses of oxides and oxynitrides, this method's mean error, and its root-mean-square error in a change, were: density 1% low and 5% (45 cases); Young's modulus 18% low and 21% (29 cases); index 1% high and 3% (34 cases); dielectric constant κ 3% low and 37% (76 cases); Tauc gap 13% low and 23% (31 cases, and 1 with no value). Over amorphous materials of all sorts, they were 1% high and 2% for 50 bond lengths, and 1% high and 13% for 53 coordination numbers. No formation energy or thermal conductivity was compared.", "properties": {"density": {"bar": "met", "least_change_taken_as_resolved": "12%"}, "Young's modulus": {"bar": "missed, with an error in a change of 21% (23% among films), against a bar of 11% and 64% for predicting no change", "least_change_taken_as_resolved": "26%"}, "refractive index": {"bar": "missed, with an error in a change of 4.1% among films, against a bar of 3.5% and 19% for predicting no change", "least_change_taken_as_resolved": "7%"}, "dielectric constant κ": {"bar": "missed, with an error in a change of 37% (45% among films), against a bar of 15% and 90% for predicting no change", "least_change_taken_as_resolved": "45%"}, "Tauc gap": {"bar": "missed, with an error in a change of 23%, against a bar of 9% and 39% for predicting no change", "least_change_taken_as_resolved": "26%"}, "mean bond length": {"bar": "missed, with an error in a change of 2.7% among films, against a bar of 2% and 22% for predicting no change", "least_change_taken_as_resolved": "4%"}, "mean coordination number": {"bar": "missed, with an error in a change of 13% (15% among films), against a bar of 10% and 69% for predicting no change", "least_change_taken_as_resolved": "17%"}}}, "atoms_in_the_cell": {"B": 6, "O": 67, "Si": 29}, "density_g_per_cm3": 2.095, "youngs_modulus_gpa": 58.066, "mean_coordination": 3.829, "mean_bond_length_angstrom": 1.586, "formation_energy_ev_per_atom": -2.913, "static_dielectric_constant": 3.619, "refractive_index": 1.446, "tauc_gap_ev": 8.598, "bulk_modulus_gpa": 30.045, "shear_modulus_gpa": 24.648, "electronic_dielectric_constant": 2.071, "hse06_gap_between_levels_at_gamma_ev": 7.423, "failures": [], "structure_from_the_learned_potential": {"cubic_cell_side_angstrom": 11.586, "positions_angstrom": {"B": [[10.021, 0.74, 8.039], [1.953, 5.794, 10.051], [2.939, 10.116, 4.926], [10.252, 2.392, 3.931], [6.897, 4.053, 1.383], [4.817, 2.48, 8.258]], "O": [[2.503, 2.411, 4.681], [7.4, 1.465, 3.848], [1.255, 4.747, 4.082], [4.801, 1.856, 11.38], [2.757, 4.617, 6.285], [0.294, 7.586, 5.226], [4.784, 10.776, 1.536], [2.867, 4.85, 9.682], [7.239, 8.623, 5.581], [1.736, 9.714, 4.402], [0.895, 3.617, 8.637], [2.345, 2.309, 10.417], [8.199, 7.014, 3.65], [10.853, 11.243, 7.826], [0.234, 5.903, 7.316], [8.371, 10.986, 10.858], [9.526, 1.447, 6.967], [1.874, 8.017, 7.208], [2.665, 0.28, 0.349], [4.704, 8.227, 0.958], [0.54, 3.414, 6.134], [3.212, 11.434, 5.253], [0.111, 7.751, 0.626], [6.521, 4.032, 0.053], [6.278, 3.098, 2.146], [11.161, 3.017, 3.117], [11.172, 8.742, 3.009], [5.727, 7.594, 3.831], [9.954, 1.089, 3.655], [5.61, 3.024, 9.253], [9.652, 1.085, 9.316], [10.932, 8.508, 7.51], [3.94, 6.616, 7.898], [2.026, 7.074, 9.626], [8.364, 10.602, 4.236], [5.27, 10.503, 8.011], [5.277, 4.621, 6.889], [3.227, 7.585, 3.123], [7.054, 5.994, 5.689], [2.463, 6.861, 0.843], [9.628, 3.066, 4.957], [0.43, 5.28, 1.744], [10.102, 5.318, 3.429], [3.714, 0.163, 9.609], [4.819, 1.605, 3.872], [7.065, 9.49, 0.99], [6.188, 3.742, 4.6], [9.741, 9.552, 0.964], [7.445, 1.835, 10.763], [10.998, 10.04, 5.384], [5.313, 1.557, 7.363], [4.063, 6.526, 5.355], [10.068, 3.97, 7.506], [8.368, 0.042, 1.831], [3.956, 9.204, 5.067], [6.704, 11.282, 6.077], [8.85, 10.054, 6.86], [5.341, 9.964, 10.649], [9.493, 7.022, 1.536], [2.503, 9.545, 1.558], [7.297, 0.363, 8.614], [0.921, 5.487, 10.887], [2.756, 0.395, 2.853], [7.834, 4.938, 1.905], [7.704, 3.525, 6.694], [3.483, 2.783, 8.165], [3.452, 9.082, 9.043]], "Si": [[6.162, 2.459, 3.63], [8.873, 5.996, 2.608], [2.388, 3.376, 9.212], [4.43, 10.312, 9.359], [7.049, 7.287, 4.71], [6.605, 4.466, 5.973], [3.324, 1.094, 4.202], [8.517, 0.394, 3.398], [0.929, 6.355, 0.663], [0.267, 9.025, 4.447], [4.216, 7.758, 4.363], [9.226, 2.984, 6.526], [11.532, 4.609, 3.119], [5.501, 9.606, 0.637], [2.884, 7.721, 8.431], [8.19, 0.686, 9.91], [0.4, 7.447, 6.842], [3.212, 8.066, 1.588], [6.073, 2.706, 10.778], [8.393, 10.408, 0.772], [10.511, 8.286, 1.58], [3.41, 1.178, 10.846], [3.167, 11.035, 1.62], [10.452, 9.954, 6.912], [6.147, 0.173, 7.51], [1.836, 3.772, 5.245], [7.772, 10.137, 5.668], [0.058, 4.278, 7.421], [4.001, 5.591, 6.646]]}}, "structure_relaxed_by_dft": {"cubic_cell_side_angstrom": 11.564, "positions_angstrom": {"B": [[10.011, 0.741, 8.025], [1.933, 5.782, 10.013], [2.941, 10.091, 4.92], [10.243, 2.383, 3.926], [6.888, 4.048, 1.384], [4.803, 2.483, 8.233]], "O": [[2.51, 2.414, 4.686], [7.399, 1.46, 3.862], [1.261, 4.748, 4.087], [4.793, 1.855, 11.37], [2.734, 4.622, 6.306], [0.292, 7.56, 5.206], [4.776, 10.752, 1.559], [2.854, 4.843, 9.646], [7.205, 8.605, 5.577], [1.741, 9.688, 4.391], [0.876, 3.598, 8.626], [2.338, 2.317, 10.414], [8.212, 7.015, 3.661], [10.841, 11.22, 7.814], [0.236, 5.89, 7.309], [8.35, 10.97, 10.832], [9.512, 1.441, 6.948], [1.879, 8.007, 7.177], [2.666, 0.27, 0.352], [4.699, 8.21, 0.949], [0.531, 3.403, 6.126], [3.208, 11.41, 5.26], [0.114, 7.736, 0.613], [6.5, 4.044, 0.054], [6.29, 3.068, 2.135], [11.154, 3.013, 3.113], [11.156, 8.722, 2.994], [5.722, 7.555, 3.807], [9.948, 1.076, 3.655], [5.586, 3.027, 9.237], [9.634, 1.095, 9.298], [10.912, 8.486, 7.493], [3.944, 6.62, 7.898], [1.998, 7.065, 9.591], [8.355, 10.564, 4.218], [5.261, 10.485, 7.99], [5.258, 4.602, 6.885], [3.221, 7.545, 3.112], [7.037, 5.972, 5.674], [2.465, 6.839, 0.817], [9.612, 3.065, 4.943], [0.447, 5.276, 1.744], [10.092, 5.312, 3.42], [3.709, 0.184, 9.581], [4.813, 1.588, 3.861], [7.055, 9.475, 0.995], [6.158, 3.732, 4.585], [9.724, 9.543, 0.963], [7.427, 1.84, 10.746], [10.987, 10.02, 5.372], [5.308, 1.567, 7.335], [4.058, 6.507, 5.353], [10.033, 3.966, 7.487], [8.348, 0.056, 1.825], [3.965, 9.181, 5.044], [6.697, 11.267, 6.056], [8.837, 10.03, 6.843], [5.324, 9.973, 10.637], [9.473, 7.011, 1.523], [2.496, 9.515, 1.561], [7.281, 0.37, 8.594], [0.901, 5.467, 10.852], [2.741, 0.388, 2.862], [7.811, 4.938, 1.923], [7.676, 3.5, 6.675], [3.463, 2.77, 8.143], [3.432, 9.08, 9.042]], "Si": [[6.155, 2.443, 3.62], [8.858, 5.992, 2.606], [2.372, 3.363, 9.193], [4.418, 10.308, 9.339], [7.04, 7.27, 4.702], [6.58, 4.446, 5.961], [3.318, 1.09, 4.208], [8.508, 0.387, 3.395], [0.928, 6.339, 0.647], [0.274, 9.004, 4.431], [4.215, 7.729, 4.349], [9.2, 2.972, 6.507], [11.523, 4.605, 3.115], [5.492, 9.594, 0.641], [2.876, 7.722, 8.415], [8.174, 0.695, 9.889], [0.401, 7.429, 6.824], [3.209, 8.037, 1.579], [6.057, 2.713, 10.761], [8.377, 10.397, 0.768], [10.493, 8.274, 1.567], [3.402, 1.18, 10.831], [3.155, 11.008, 1.63], [10.439, 9.936, 6.899], [6.135, 0.181, 7.485], [1.836, 3.77, 5.252], [7.755, 10.113, 5.653], [0.045, 4.269, 7.414], [3.99, 5.585, 6.652]]}}, "run_times": ["melt and quench on the learned potential PET-MAD-S 1.6, 2 runs (102 atoms): 2,970 to 3,012 s each on 4 vCPUs (Intel Xeon).", "r²SCAN+rVV10 relaxation in VASP, 6 runs (97 to 102 atoms): 236 to 452 s each on 16 vCPUs (AMD EPYC, Intel Xeon).", "r²SCAN response to a field in VASP, 4 runs (97 to 102 atoms): 976 to 2,209 s each on 16 vCPUs (AMD EPYC).", "r²SCAN response to a field in VASP (again, by damped steps, as the Born charges had missed their sum rule), 4 runs (97 to 102 atoms): 1,609 to 3,538 s each on 16 vCPUs (AMD EPYC, Intel Xeon).", "r²SCAN+rVV10 force constants in VASP, 4 runs (97 to 102 atoms): 440 to 797 s each on 16 vCPUs (AMD EPYC, Intel Xeon).", "r²SCAN+rVV10 elastic constants in VASP, 6 runs (97 to 102 atoms): 804 to 1,221 s each on 16 vCPUs (AMD EPYC, Intel Xeon).", "HSE06 levels in VASP, 4 runs (97 to 102 atoms): 103 to 170 s each on 16 vCPUs (AMD EPYC, Intel Xeon).", "r²SCAN optical spectrum in VASP, 4 runs (97 to 102 atoms): 364 to 620 s each on 16 vCPUs (AMD EPYC).", "melt and quench on the learned potential PET-MAD-S 1.6 (with VASP's single points, to correct its pressure), 4 runs (97 to 102 atoms): 2,689 to 2,757 s each on 4 vCPUs (Intel Xeon)."]}